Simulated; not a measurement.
{"what": "the Al 2p, Si 2p and O 1s XPS lines at a defect", "defect": "a vacancy of O", "place": "0.5 Å into the amorphous SiO₂ from interface 1, amorphous Al₂O₃ under amorphous SiO₂", "stack": "amorphous Al₂O₃ on amorphous SiO₂", "series": ["XPS lines: the O vacancy in a stack of amorphous Al₂O₃ on amorphous SiO₂, by its depth at interface 1, amorphous Al₂O₃ under amorphous SiO₂"], "model": "The clean cell has 235 atoms and is 11.0 × 11.0 Å in the plane. It repeats 11 Å of amorphous Al₂O₃ and 13 Å of amorphous SiO₂, with no vacuum. The periodic stack has 11 Å of amorphous Al₂O₃ and 13 Å of amorphous SiO₂, with two abrupt interfaces and no hydrogen. Both glasses were melted and quenched together, with walls to keep their cations from mixing, on the learned potential NEP89, and then annealed on the learned potential PET-MAD, while a restraint kept the layers from polarising along the normal. This one was chosen from 8 that r²SCAN relaxed, by their energies, gaps, built-in fields and odd coordinations. r²SCAN aged it by keeping whichever of 140 local disturbances lowered it, and relaxed its atoms and its period at a fixed area. It is one model of many possible local structures.", "method": "XPS binding energies by ΔSCF in VASP 6.6.1, with plane waves to 420 eV and PAW potentials, in the screened hybrid HSE06, the meta-GGA r²SCAN and the GGA PBEsol, each self-consistent. A binding energy is the total energy with one core electron taken from one atom, less the ground state's, with the atoms held. The valence electrons relax about the hole. The hole is spherical and has no spin, and the other core electrons are frozen, so there are no multiplets, spin–orbit splittings, satellites or widths. The structures were relaxed beforehand in our DFT code's HSE06. The runs have the one k-point (¼, ¼, ¼). The electron leaves the cell, and the hole's periodic images are removed by this study's own solution of Komsa and Pasquarello's model, with the layers' calculated optical permittivities. That leaves a lone hole at its nearest interface, with the thick layer on each side going on for ever, and with any layer of under 8.5 Å between them as it is. No layer has free carriers. The defect has the lowest form that a search found near its site, from starts that were built by rule or proposed by learned potentials. It's named as it was built, and its bonds show what it became. Only a few of the added and near atoms have a hole. Most near ones were picked for a bond to an added atom or for the largest change of their potential in our DFT code, so they aren't typical. Each charge has the spin that a search for lower electronic states found in our DFT code, and keeps it with the hole. Of the charges that stayed at the defect, those given are up to three that HSE06 has lowest as the Fermi level crosses the gap of amorphous Al₂O₃, with the one at its top, and the neutral one of a bare O vacancy. None under −4 was tried, and those over +4 only for some impurities and added protons. The defect's own images are removed by that model too, with static permittivities, and its cell is lined up with the clean stack at the far atoms. The PAW files are Al_GW, O and Si_GW. VASP's warning from BRMIX comes once, as a charged cell's run starts from neutral atoms' densities, and is harmless there. Where mixing didn't settle, a run went on by direct minimisation, and any error from FEXCP is that first try's.", "known_errors": "Against measurements, this study's HSE06 values (r²SCAN's at metals) were off on average by 0.32 eV (28.4%) in 55 shifts of atoms at interfaces or defects (with the right sign in 50 of the 51 of 0.3 eV or more), 0.33 eV (12.1%) in 16 shifts between layers (with the right sign in 16 of the 16 of 0.3 eV or more) and 0.42 eV (42% of a typical shift of 1 eV) in 38 lines counted from another element's or from a metal's Fermi level. Our marks are 25% with nine right signs in ten for each of the first two groups, and 0.5 eV for the third. By those, the first misses. Without GeO₂'s values, whose miss led us to change Ge's PAW file, the first group was 0.29 eV (26.6%) off, and the first misses. 49 more measured values have no calculated one. A measured peak's assignment to a bonding is itself often inferred, and some were measured on another shell, as Ga's and Ge's 3d. Of the shifts in the first two groups, Si's 36 were 0.20 eV (10.8%) off; O's 12 were 0.50 eV (32.1%) off. As a test of the frozen core, HSE06's shifts between gas molecules were set against all-electron ΔSCF in PySCF: Al 2p was, on average over 2 shifts, 0.15 eV (12%) off; Si 2p was, on average over 5 shifts, 0.26 eV (12%) too large; O 1s was, on average over 15 shifts, 0.02 eV (1%) off. In r²SCAN, a cell of twice the area moved six shifts in three clean stacks by up to 0.04 eV (4% of a shift of 1 eV), and a 4 × 4 mesh of k-points by up to 0.01. A shift between two layers includes this model's interface dipole. Its error can only be judged from the band offsets, which have the functional's own error too. Over this study's defects the size checks average 0.02, 0.03 and 0.07 eV at charges 0, ±1 and ±2 (about 9, 3 and 6% of the initial-state changes), though far-reaching forms have none. At ±3 and ±4, where few have one, the correction for the defect's images averages 0.4 eV (25%). No higher charge has one, so those are the least sure. ", "notes": ["No value is given where the far atoms' levels don't move as a lone hole would move them, so that its images can't be removed. That is so in PBEsol for Al39 in charge +2."], "conventions": "A shift is positive where the binding energy is higher, and counts from a layer's mean line in the clean stack: Al 2p and O 1s from that of the amorphous Al₂O₃ and Si 2p from that of the amorphous SiO₂. A mean line is that of the layer's regular inner atoms, with their mean initial state and the mean screening of up to three of them. A shift's initial-state part is that of the core's Kohn–Sham level in the ground state, and its final-state part is the rest, which comes from how the hole is screened. Each binding energy is calculated as a difference from the same line in a gas, and put on an absolute scale by the measured Al 2p at 79.33 eV in Al(C₅H₇O₂)₃ (as given in Schaaf, Lawrence Berkeley Laboratory preprint LBL-4176, 1975, on an old scale that is probably about 0.2 eV low), Si 2p at 107.3 eV in SiH₄ (as given in Ozaki, arXiv:1607.05544, 2016) and O 1s at 539.9 eV in H₂O (as given in Huang, J. Chem. Theory Comput., 20, 7990, 2024). A shift uses no measured value. The valence edge of amorphous Al₂O₃ is its bulk's, at the layer's middle in the clean stack, in each functional's own bands, and a crystal's includes spin–orbit coupling. Its distance from this cell's last filled level is our DFT code's, with r²SCAN's for PBEsol. A measurement from the Fermi level is higher by that level's height over the edge. An IAO charge is an atom's charge in our DFT code's intrinsic atomic orbitals, in HSE06, without the hole. Atoms keep their numbers in the clean stack. A depth counts from the plane that divides two layers, which an interface's own atoms can lie on either side of. Interface 1 is amorphous Al₂O₃ under amorphous SiO₂. Interface 2 is amorphous Al₂O₃ over amorphous SiO₂. Added atoms follow the last. A change is an atom's binding energy with the defect, less its own in the clean stack. Places in Å count from the defect's centre, with z across the layers. A size check is what a cell of twice the area, relaxed again, would add to a line's initial-state part, going by the potential at that atom in our DFT code's HSE06. The values don't include it.", "mean_lines_of_the_clean_stack": [{"line": "Al 2p", "layer": "amorphous Al₂O₃", "inner_atoms": 24, "of_which_a_hole_counts_in_the_mean": 3, "shift_eV": "the zero", "Al 2p binding energy from the valence edge of amorphous Al₂O₃, eV": {"HSE06": 72.06, "r²SCAN": 72.88, "PBEsol": 73.17}, "standard_deviation_of_their_initial_state_shifts_in_PBEsol_eV": 0.43, "slope_of_the_layer's_initial_state_shifts_along_z_in_PBEsol_eV_per_nm": -0.09, "part of the line that is screening by the other layers, in the continuum model, eV": 0.03}, {"line": "O 1s", "layer": "amorphous Al₂O₃", "inner_atoms": 36, "of_which_a_hole_counts_in_the_mean": 3, "shift_eV": "the zero", "O 1s binding energy from the valence edge of amorphous Al₂O₃, eV": {"HSE06": 528.57, "r²SCAN": 529.46, "PBEsol": 529.8}, "standard_deviation_of_their_initial_state_shifts_in_PBEsol_eV": 0.51, "slope_of_the_layer's_initial_state_shifts_along_z_in_PBEsol_eV_per_nm": -0.09, "part of the line that is screening by the other layers, in the continuum model, eV": 0.03}, {"line": "Si 2p", "layer": "amorphous SiO₂", "inner_atoms": 17, "of_which_a_hole_counts_in_the_mean": 3, "shift_eV": "the zero", "Si 2p binding energy from the valence edge of amorphous Al₂O₃, eV": {"HSE06": 100.19, "r²SCAN": 101.01, "PBEsol": 101.13}, "standard_deviation_of_their_initial_state_shifts_in_PBEsol_eV": 0.2, "slope_of_the_layer's_initial_state_shifts_along_z_in_PBEsol_eV_per_nm": -0.02, "part of the line that is screening by the other layers, in the continuum model, eV": -0.04}, {"line": "O 1s", "layer": "amorphous SiO₂", "inner_atoms": 33, "of_which_a_hole_counts_in_the_mean": 3, "shift_eV": {"HSE06": 0.68, "r²SCAN": 0.68, "PBEsol": 0.68}, "O 1s binding energy from the valence edge of amorphous Al₂O₃, eV": {"HSE06": 529.25, "r²SCAN": 530.14, "PBEsol": 530.48}, "standard_deviation_of_their_initial_state_shifts_in_PBEsol_eV": 0.16, "slope_of_the_layer's_initial_state_shifts_along_z_in_PBEsol_eV_per_nm": -0.02, "part of the line that is screening by the other layers, in the continuum model, eV": -0.04}], "the_same_atoms_in_the_clean_stack": [{"atom": "Al39", "place": "0.3 Å into the amorphous Al₂O₃ from interface 1", "bonds_angstrom": {"O196": 1.721, "O94": 1.755, "O122": 1.767, "O213": 1.962, "O206": 1.969}, "iao_charge": 1.32, "Al 2p shift, eV": {"HSE06": -0.35, "r²SCAN": -0.33, "PBEsol": -0.33}, "parts_of_PBEsol's_shift_eV": {"initial_state": -0.48, "final_state": 0.15}}, {"atom": "Si149", "place": "0.2 Å into the amorphous SiO₂ from interface 1", "bonds_angstrom": {"O196": 1.559, "O85": 1.599, "O207": 1.622, "O64": 1.688}, "iao_charge": 1.82, "Si 2p shift, eV": {"HSE06": -0.21, "r²SCAN": -0.21, "PBEsol": -0.22}, "parts_of_PBEsol's_shift_eV": {"initial_state": -0.07, "final_state": -0.15}}, {"atom": "O118", "place": "1.2 Å into the amorphous Al₂O₃ from interface 1", "bonds_angstrom": {"Al11": 1.788, "Al22": 1.876, "Al8": 1.967}, "bond_angles_degrees": [95, 122, 131], "iao_charge": -0.89, "O 1s shift, eV": {"HSE06": -0.11, "r²SCAN": -0.11, "PBEsol": -0.08}, "parts_of_PBEsol's_shift_eV": {"initial_state": 0.04, "final_state": -0.12}}], "with_the_defect": [{"charge": "+2", "net_spin_moment_mu_B": 0, "place": "0.5 Å into the amorphous SiO₂ from interface 1", "new_bonds_angstrom": {"Al30–O72": 2.15, "O118–Si149": 1.71}, "broken_bonds_angstrom": {"Al8–O118": 2.44}, "atoms_with_a_hole": [{"atom": "Al39", "which": "2.1 Å from the defect's centre", "place": "0.5 Å into the amorphous Al₂O₃ from interface 1", "bonds_angstrom": {"O94": 1.71, "O122": 1.732, "O213": 1.836, "O206": 1.852}, "iao_charge": 1.4, "Al 2p shift, eV": {"HSE06": 2.08, "r²SCAN": 2.03}, "change_eV": {"HSE06": 2.43, "r²SCAN": 2.36}, "size_check_eV": -0.07}, {"atom": "Si149", "which": "2.6 Å from the defect's centre", "place": "0.1 Å into the amorphous Al₂O₃ from interface 1", "bonds_angstrom": {"O85": 1.576, "O207": 1.587, "O64": 1.664, "O118": 1.708}, "iao_charge": 1.79, "Si 2p shift, eV": {"HSE06": 1.74, "r²SCAN": 1.7, "PBEsol": 1.6}, "parts_of_PBEsol's_shift_eV": {"initial_state": 1.86, "final_state": -0.26}, "change_eV": {"HSE06": 1.95, "r²SCAN": 1.92, "PBEsol": 1.82}, "parts_of_PBEsol's_change_eV": {"initial_state": 1.92, "final_state": -0.1}, "size_check_eV": -0.04}, {"atom": "O118", "which": "4.3 Å from the defect's centre", "place": "0.9 Å into the amorphous Al₂O₃ from interface 1", "bonds_angstrom": {"Si149": 1.708, "Al11": 1.84, "Al22": 2.07}, "bond_angles_degrees": [87, 123, 131], "iao_charge": -0.86, "O 1s shift, eV": {"HSE06": 2.21, "r²SCAN": 2.18, "PBEsol": 2.09}, "parts_of_PBEsol's_shift_eV": {"initial_state": 2.17, "final_state": -0.08}, "change_eV": {"HSE06": 2.32, "r²SCAN": 2.29, "PBEsol": 2.17}, "parts_of_PBEsol's_change_eV": {"initial_state": 2.13, "final_state": 0.04}, "size_check_eV": -0.03}], "near_atoms_angstrom": {"Al39": [0.39, 1.87, -0.94], "O206": [1.95, 1.56, 0.02], "Si149": [-1.22, -2.2, -0.58], "O207": [0.31, -2.47, -0.91], "O122": [-0.67, 2.57, 0.24], "O213": [-1.16, 1.53, -1.86], "O64": [-1.91, -1.07, -1.59], "O85": [-1.64, -2.06, 0.93], "O171": [2.23, -1.49, 0.86], "Al31": [-1.22, 0.06, -2.87], "Al4": [2.18, -2.34, -0.67], "O195": [0.91, 2.13, 2.33], "O94": [1.45, 1.87, -2.28], "Si161": [-0.49, 2.77, 1.88], "Si133": [2.32, 1.9, 1.6], "O58": [0.34, -0.58, -3.34], "Al23": [2.06, 0.26, -2.91], "O118": [-2.06, -3.49, -1.33]}, "PBEsol's initial-state changes of the near atoms' lines, with no hole, eV": {"Al39 2p": 2.26, "O206 1s": 1.89, "Si149 2p": 1.92, "O207 1s": 1.67, "O122 1s": 1.54, "O213 1s": 1.8, "O64 1s": 1.58, "O85 1s": 1.27, "O171 1s": 1.19, "Al31 2p": 1.33, "Al4 2p": 1.1, "O195 1s": 1.27, "O94 1s": 1.41, "Si161 2p": 1.21, "Si133 2p": 1.32, "O58 1s": 1.2, "Al23 2p": 1.15}}, {"charge": "0", "net_spin_moment_mu_B": 0, "place": "0.5 Å into the amorphous SiO₂ from interface 1", "new_bonds_angstrom": {"Al39–Si149": 2.58}, "atoms_with_a_hole": [{"atom": "Al39", "which": "1.5 Å from the defect's centre", "place": "0.2 Å into the amorphous Al₂O₃ from interface 1", "bonds_angstrom": {"O94": 1.773, "O122": 1.782, "O213": 1.978, "O206": 1.982, "Si149": 2.578}, "iao_charge": 1.04, "Al 2p shift, eV": {"HSE06": -0.29, "r²SCAN": -0.32, "PBEsol": -0.27}, "parts_of_PBEsol's_shift_eV": {"initial_state": -0.05, "final_state": -0.22}, "change_eV": {"HSE06": 0.06, "r²SCAN": 0.01, "PBEsol": 0.06}, "parts_of_PBEsol's_change_eV": {"initial_state": 0.43, "final_state": -0.37}, "size_check_eV": -0.04}, {"atom": "Si149", "which": "1.3 Å from the defect's centre", "place": "0.2 Å into the amorphous SiO₂ from interface 1", "bonds_angstrom": {"O85": 1.64, "O207": 1.656, "O64": 1.724, "Al39": 2.578}, "iao_charge": 1.26, "Si 2p shift, eV": {"HSE06": -0.85, "r²SCAN": -0.91, "PBEsol": -0.79}, "parts_of_PBEsol's_shift_eV": {"initial_state": -0.11, "final_state": -0.68}, "change_eV": {"HSE06": -0.64, "r²SCAN": -0.7, "PBEsol": -0.57}, "parts_of_PBEsol's_change_eV": {"initial_state": -0.04, "final_state": -0.53}, "size_check_eV": -0.04}, {"atom": "O118", "which": "4.6 Å from the defect's centre", "place": "1.3 Å into the amorphous Al₂O₃ from interface 1", "bonds_angstrom": {"Al11": 1.798, "Al22": 1.888, "Al8": 1.943, "Al32": 2.255}, "iao_charge": -0.88, "O 1s shift, eV": {"HSE06": -0.01, "r²SCAN": 0.0, "PBEsol": 0.02}, "parts_of_PBEsol's_shift_eV": {"initial_state": 0.13, "final_state": -0.11}, "change_eV": {"HSE06": 0.1, "r²SCAN": 0.1, "PBEsol": 0.1}, "parts_of_PBEsol's_change_eV": {"initial_state": 0.09, "final_state": 0.01}, "size_check_eV": -0.02}], "near_atoms_angstrom": {"Si149": [-0.64, -1.13, -0.27], "Al39": [0.23, 1.26, -0.69], "O207": [0.35, -2.36, -0.77], "O206": [2.01, 1.49, 0.15], "O85": [-1.53, -1.82, 0.93], "O122": [-0.68, 2.46, 0.27], "O64": [-1.79, -1.1, -1.56], "O213": [-1.33, 1.49, -1.88], "O171": [2.31, -1.5, 0.89], "O94": [1.29, 1.66, -2.06], "Al31": [-1.29, 0.04, -2.88], "Al4": [2.19, -2.35, -0.66], "O195": [0.93, 2.14, 2.4], "Si161": [-0.47, 2.74, 1.87], "O58": [0.27, -0.6, -3.38], "Si133": [2.36, 1.89, 1.69], "Al23": [1.99, 0.24, -2.87], "O118": [-1.9, -3.86, -1.76]}, "PBEsol's initial-state changes of the near atoms' lines, with no hole, eV": {"Si149 2p": -0.04, "Al39 2p": 0.43, "O207 1s": -0.04, "O206 1s": 0.25, "O85 1s": -0.1, "O122 1s": 0.2, "O64 1s": -0.22, "O213 1s": 0.01, "O171 1s": 0.22, "O94 1s": 0.02, "Al31 2p": -0.06, "Al4 2p": 0.03, "O195 1s": 0.14, "Si161 2p": 0.11, "O58 1s": -0.03, "Si133 2p": 0.11, "Al23 2p": -0.05}}], "agreement_of_the_functionals_on_the_changes": {"margin": 0.1, "all methods": {"on_each_atom's_sign": {"agree": 4, "disagree": 0, "too_close_to_tell": 2}, "on_each_pair's_order": {"agree": 13, "disagree": 0, "too_close_to_tell": 2}}, "r²SCAN against HSE06": {"on_each_atom's_sign": {"agree": 4, "disagree": 0, "too_close_to_tell": 2}, "on_each_pair's_order": {"agree": 13, "disagree": 0, "too_close_to_tell": 2}, "mean_difference": -0.04, "mean_absolute_difference_as_percent_of_the_mean_size": 3.2, "mean_absolute_difference_in_changes_between_atoms_as_percent_of_their_mean_size": 1.9}, "PBEsol against HSE06": {"on_each_atom's_sign": {"agree": 3, "disagree": 0, "too_close_to_tell": 2}, "on_each_pair's_order": {"agree": 9, "disagree": 0, "too_close_to_tell": 1}, "mean_difference": -0.042, "mean_absolute_difference_as_percent_of_the_mean_size": 6.9, "mean_absolute_difference_in_changes_between_atoms_as_percent_of_their_mean_size": 7.3}}, "median minutes for one hole on 32 CPUs, with each functional starting from the last one's orbitals": {"PBEsol": 3.0, "r²SCAN": 3.1, "HSE06": 12.8}, "run_times": ["single points of the ground state in VASP, in PBEsol, then r²SCAN, then HSE06, 3 runs (234 to 235 atoms): 1,505 to 1,848 s each on 32 vCPUs (AMD EPYC, Intel Xeon).", "single points with a core hole in VASP, in PBEsol, then r²SCAN, then HSE06, 21 runs (234 to 235 atoms): 745 to 1,696 s each on 32 vCPUs (AMD EPYC, Intel Xeon)."]}